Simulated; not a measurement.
{"formula": "YHf5", "space_group": "P-62m", "property": "relaxed structure and formation energy", "method": {"name": "r²SCAN", "program": "dft", "known_error": "On alloys and other crystals with few anions or none in our tests, it missed measured formation enthalpies by 0.05 eV per atom and volumes by 1.5% on average. Its competing phases and elements may have used any of our builds. Put on one zero, their energies agreed within 0.13 meV per atom in nine of ten, but about one magnetic run in fifty ended in another state."}, "notes": ["A learned potential took the relaxation's first steps, and DFT finished it. No distortion of lower symmetry was looked for, except any that an order of spins or orbitals brings, so the crystal may be unstable against one.", "The values with spin–orbit coupling rest on a further run, with no atom moved. All the others leave it out.", "The hull is built from a list of measured and predicted phases of these elements, in the same method. Most of those were relaxed by a learned potential and then loosely by DFT, which in a few left the potential's cell as it was.", "In our tests the cohesive energies of 22 transition metals missed by 0.4 eV per atom on average, and a compound carries its elements' errors in proportion.", "The states at the Fermi level are averaged over about 0.1 eV.", "A label such as Hf1 counts that element's sites, in the structure's order.", "The formation energy is relative to hcp Y (ferromagnetic in r²SCAN, unlike the real metal; the moments lower that metal by about 40 meV per Y atom) and hcp Hf.", "Our list of phases has no other structure of this formula, so none was compared."], "structure": {"cell": {"a": 5.663, "c": 5.103}, "sites": [["Y", "1a", 0, 0, 0], ["Hf", "2c", "1/3", "2/3", 0], ["Hf", "3g", 0.3529, 0, 0.5]], "relaxed_in": "r²SCAN", "before_relaxation": {"source": "a calculated one from the Open Quantum Materials Database", "space_group": "P-62m", "cell": {"a": 5.638, "c": 5.106}, "sites": [["Y", "1a", 0, 0, 0], ["Hf", "2c", "1/3", "2/3", 0], ["Hf", "3g", 0.3509, 0, 0.5]]}}, "values": {"formation_energy_eV_per_atom": 0.068, "energy_above_hull_meV_per_atom": 68, "cohesive_energy_eV_per_atom": 5.92, "band_gap_eV": 0.0, "states_at_fermi_level_per_eV_per_atom": 0.68, "unenhanced_sommerfeld_coefficient_mJ_per_K2_per_mol_of_atoms": 1.61, "density_g_per_cm3": 11.5, "volume_Å3_per_atom": 23.63, "magnetic_order": "none", "formation_energy_with_spin_orbit_eV_per_atom": 0.068, "band_gap_with_spin_orbit_eV": 0.0, "states_at_fermi_level_with_spin_orbit_per_eV_per_atom": 0.69, "dimensions_of_bonding": 3, "is_polar": false, "nearest_neighbours_Å": {"Hf–Hf": 3.14, "Y–Hf": 3.24}, "neighbours": {"Y": "12 Hf (6 at 3.24 and 6 at 3.27 Å) [anticuboctahedron]", "Hf1": "9 Hf (6 at 3.14 and 3 at 3.27 Å) and 3 Y at 3.27 Å [anticuboctahedron]", "Hf2": "10 Hf (4 at 3.14, 4 at 3.18 and 2 at 3.46 Å) and 2 Y at 3.24 Å [anticuboctahedron]"}, "lowest_mixture_of_other_formulas": [{"formula": "Hf", "share_of_atoms": 0.833}, {"formula": "Y", "share_of_atoms": 0.167}], "energy_above_that_mixture_meV_per_atom": 68}, "notes_on_the_results": {"notes": ["The relaxed crystal is itself among the listed phases, one built by analogy with a form of ScHf₅.", "No lower state came from starting with parallel or opposed spins."]}, "run_times": {"relaxation_and_ground_state": ["The learned potential PET-MAD, first guess at the structure, which DFT may not use (6 atoms): 13 s on 4 vCPUs (AMD EPYC).", "r²SCAN single point, 11 runs (6 atoms): from 8 s (7×7×7 k-mesh, light settings) to 73 s (7×7×7 k-mesh, spin-polarised, light settings) on 4 vCPUs, summing to 5.1 min.", "r²SCAN relaxation (6 atoms, 392 k-points, 4 steps): 20 s on 4 vCPUs (AMD EPYC).", "r²SCAN relaxation (6 atoms, 810 k-points, 4 steps): 6 s on 16 vCPUs (AMD EPYC).", "r²SCAN single point with band energies (6 atoms, 392 k-points, bands at 147 k-points): 17 s on 4 vCPUs (AMD EPYC).", "r²SCAN single point with density of states (6 atoms, 150 k-points, 1,200-point k-mesh for the density of states): 10 s on 4 vCPUs (AMD EPYC).", "r²SCAN+SOC single point with density of states (6 atoms, 150 k-points, 1,200-point k-mesh for the density of states): 16 s on 16 vCPUs (Intel Xeon).", "Together these used 30 vCPU-minutes."]}}